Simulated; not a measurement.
{"formula": "Ag2GeS3", "space_group": "Cmc2_1", "property": "dielectric response", "method": {"name": "r²SCAN perturbation theory, at 0 K", "program": "dft", "known_error": "In our tests against measurements, in r²SCAN, electronic permittivities over 5, in transition metals' compounds, were typically 16% too high (12 crystals), and static ones under 20 in those compounds were 13% off (10, mostly measured at room temperature)."}, "notes": ["In our tests on crystals that have gaps under 1.5 eV and no Pb or Bi, the electronic permittivity was up to 40% off.", "The indices and the reflectance, at normal incidence, hold well below the gap and above the vibrations, and the polarisability is by Clausius and Mossotti's relation. A single permittivity is a mean over directions, and the single index and the reflectance follow from the mean electronic permittivity. The principal indices are listed lowest first, and the birefringence is their spread.", "Tensors have x along a and y in the plane of a and b, and a Born tensor is that of the atom at its site's listed position, with a row for each direction of the field. An element's sites are numbered in the structure's order.", "The listed frequencies are harmonic, at Γ and transverse, with each degenerate set given once. Stability away from Γ wasn't calculated.", "The static permittivity is for a cell that keeps its shape, so it leaves out any part from a piezoelectric strain.", "The remaining notes are on the crystal's structure and ground state.", "r²SCAN puts Cu's and Ag's filled d levels too high, so such a compound's gap is typically 0.6 to 1.1 eV too narrow, and can close."], "structure": {"cell": {"a": 11.823, "b": 7.039, "c": 6.45}, "sites": [["Ag", "8b", 0.1553, 0.1472, 0], ["Ge", "4a", 0, 0.3411, 0.4718], ["S", "4a", 0, 0.3587, 0.8354], ["S", "8b", 0.1563, 0.196, 0.389]], "relaxed_in": "r²SCAN", "starting_structure": "a calculated one from the Materials Project"}, "values": {"static_permittivity": 10.3, "electronic_permittivity": 7.19, "ionic_permittivity": 3.14, "refractive_index": 2.68, "principal_refractive_indices": [2.617, 2.665, 2.761], "birefringence": 0.144, "reflectance_below_the_gap": 0.209, "electronic_polarisability_Å3_per_formula_unit": 21.6, "static_permittivity_tensor": [[9.76, 0, 0], [0, 9.7, 0], [0, 0, 11.5]], "electronic_permittivity_tensor": [[6.85, 0, 0], [0, 7.1, 0], [0, 0, 7.62]], "born_charges_e": [{"site": "Ag", "mean": 1.09, "tensor": [[1.1, 0.02, -0.04], [0.15, 1.08, -0.01], [-0.14, 0.1, 1.09]]}, {"site": "Ge", "mean": 3.11, "tensor": [[2.98, 0, 0], [0, 2.99, 0.51], [0, -0.44, 3.37]]}, {"site": "S1", "mean": -1.98, "tensor": [[-0.84, 0, 0], [0, -2.2, -1.17], [0, -1.03, -2.9]]}, {"site": "S2", "mean": -1.65, "tensor": [[-2.17, 0.42, 0.28], [0.61, -1.47, -0.22], [0.25, -0.1, -1.32]]}], "infrared_active_frequencies_cm-1": [32, 40, 47, 49, 57, 62, 95, 97, 114, 143, 172, 187, 208, 223, 230, 237, 245, 247, 275, 302, 325, 340, 377, 398, 414], "permittivity_that_each_adds": [0.1, 0.02, 0.0, 0.01, 0.07, 0.07, 0.02, 0.44, 0.14, 0.01, 0.03, 0.01, 0.71, 0.1, 0.21, 0.08, 0.04, 0.02, 0.18, 0.01, 0.22, 0.27, 0.09, 0.01, 0.26], "other_optical_frequencies_cm-1": [26, 38, 72, 127, 178, 224, 229, 415], "highest_polar_longitudinal_frequency_cm-1": 438}, "ground_state": {"method": "r²SCAN", "program": "dft", "energy_above_hull_meV_per_atom": 0, "magnetic_order": "none"}, "notes_on_the_results": {"notes": ["Of the 3.14 that the ions add to the mean permittivity, 0.71 comes from the vibration at 208 cm⁻¹ (kinetic energy 76% S, 13% Ge and 11% Ag), 0.44 from that at 97 cm⁻¹ (55% Ag, 24% S and 21% Ge) and 0.27 from that at 340 cm⁻¹ (73% S and 27% Ge). The lowest vibration that adds 0.1 or more is at 32 cm⁻¹ (80% Ag and 15% S), and adds 0.10. The polar vibrations' mean frequency, weighted by what each adds and taken over inverse squares, is 111 cm⁻¹.", "The lowest optical vibration's kinetic energy is 87% Ag and 11% S, and the highest one's 65% S and 35% Ge."]}, "run_times": {"this_property": ["r²SCAN DFPT Γ-point phonons, permittivity and Born charges with their ground state (12 atoms, 96 k-points, 1,024-point k-mesh for the field's response in a reduced basis): 16 min on 16 vCPUs (Intel Xeon)."]}}